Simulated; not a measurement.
{"formula": "Y3PtAl3Si2", "space_group": "P-62m", "property": "orbital make-up of the electronic states", "method": {"name": "r²SCAN, with Löwdin's projections of the states", "program": "our DFT code", "known_error": "In our tests on 61 crystals, our DFT code and VASP agreed within 0.05 eV on a centre and 1 point on a share nine times in ten, but another choice of orbitals often changes a share by 10 to 60% of itself, and typically moves a centre by 0.1 eV, or by 0.3 for an early metal's d and 0.7 for a metal's p."}, "notes": ["Our DFT code projects the states on free atoms' orbitals, made orthogonal by Löwdin's method, and our own script averages over energy, so counts and shares are approximate.", "A shell's centre is the mean energy of the middle 80% of its filled states, over all its element's atoms, and its marks are the means around their 10% and 90% points. Its count includes its share of the bonds, so a formally empty shell has one too.", "Energies are from the Fermi level, and states are counted down to −12 eV, or −17 for Y 4d, Al 3p and Si 3p. A shell may have gaps between its marks, so its centre is a mean and needn't be a level. Weight in a distant band can pull a mark far out, and the centre too.", "Densities of states are of both spins, and are converged to about 5%, except beside narrow peaks and in dips. Those at the Fermi level are averaged over about 0.1 eV, so beside a steep edge they take in its tail.", "The rest of the states lies in shells that aren't named, such as most elements' outer s, or in no orbital, as between the atoms. Most metals' empty p shells aren't projected on, so their neighbours' counts and shares take in part of that weight.", "The d shell of Y is wide enough to take in part of the neighbours' states, so its weight in the filled states and at the Fermi level can be too high.", "These states are calculated without spin–orbit coupling, which would split Pt 5d."], "structure": {"cell": {"a": 6.9, "c": 4.224}, "sites": [["Y", "3f", 0.4178, 0, 0], ["Pt", "1a", 0, 0, 0], ["Al", "3g", 0.7651, 0, 0.5], ["Si", "2d", "1/3", "2/3", 0.5]], "relaxed_in": "r²SCAN", "starting_structure": "a calculated one from the Open Quantum Materials Database"}, "values": {"filled_shells": {"Y 4d": {"electrons_per_atom": 2.2, "centre_eV": -2.88, "lower_mark_eV": -7.2, "upper_mark_eV": -0.4}, "Pt 5d": {"electrons_per_atom": 8.9, "centre_eV": -4.53, "lower_mark_eV": -5.8, "upper_mark_eV": -3.1}, "Al 3p": {"electrons_per_atom": 2.2, "centre_eV": -3.89, "lower_mark_eV": -8.3, "upper_mark_eV": -1.1}, "Si 3p": {"electrons_per_atom": 3.0, "centre_eV": -3.17, "lower_mark_eV": -5.8, "upper_mark_eV": -1.7}}, "states_at_the_fermi_level_per_eV_per_atom": 0.41, "mean_states_per_eV_per_atom_in_ranges_from_the_fermi_level": {"−1.5 to 0 eV": 0.27, "−0.3 to 0 eV": 0.35, "0 to 0.3 eV": 0.37, "0 to 1.5 eV": 0.54}, "shares_at_the_fermi_level_percent": {"Y 4d": 48, "Al 3p": 23, "Si 3p": 9, "Pt 5d": 9, "the rest": 11}, "states_at_the_fermi_level_per_eV_per_atom_of_its_element": {"Y 4d": 0.58, "Pt 5d": 0.32, "Al 3p": 0.28, "Si 3p": 0.17}}, "ground_state": {"method": "r²SCAN", "program": "our DFT code", "energy_above_hull_meV_per_atom": 0, "magnetic_order": "none"}, "notes_on_the_results": {"notes": ["Within 1.5 eV of the Fermi level the density of states, per eV and atom and averaged over about 0.1 eV, is highest (0.89) at +1.10 eV. It stays above half of that from +0.73 to +1.48 eV. Within 1.5 eV of the Fermi level it is lowest (0.13) at −0.95 eV."]}, "run_times": {"this_property": ["Our DFT code, r²SCAN single point with density of states (9 atoms, 324 k-points, 1,936-point k-mesh for the density of states): 17 s on 16 vCPUs (AMD EPYC)."]}}